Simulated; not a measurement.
{"formula": "Ta3W2Mo3", "space_group": "Pmmm", "property": "Bader charges", "method": {"name": "r²SCAN, with Bader's analysis of the density", "program": "our DFT code", "known_error": "In our tests on over 100 crystals, our DFT code's and VASP's mean charges of an element differed by 0.01 e in the median, and by about 0.3 e at most, in perchlorates, where our DFT code's match a calculation with all the electrons."}, "notes": ["Sites are numbered by element in the order of the structure's list, and are given only where an element's atoms differ by 0.05 e or more.", "A Bader charge is not an oxidation state: in a salt it's usually smaller, and in an alloy it also counts how the atoms share the space.", "Our own script averages the atoms' charges, and gives any maximum of the density on a bond between two like atoms of a non-metal or metalloid to those atoms.", "Electrons between the atoms, as in an electride, count as an atom's unless the density has a maximum there.", "The values leave out spin–orbit coupling."], "caution": "The crystal's structure or ground state is in some doubt; see the notes after the results.", "structure": {"cell": {"a": 4.521, "b": 4.541, "c": 6.409}, "sites": [["Ta", "1a", 0, 0, 0], ["Ta", "1c", 0, 0, 0.5], ["Ta", "1f", 0.5, 0.5, 0], ["W", "2r", 0, 0.5, 0.2534], ["Mo", "1h", 0.5, 0.5, 0.5], ["Mo", "2s", 0.5, 0, 0.2526]], "relaxed_in": "r²SCAN", "starting_structure": "a calculated one from the Alexandria database"}, "values": {"mean_charges_e": {"Ta": 0.64, "W": -0.64, "Mo": -0.22}, "charges_of_unlike_sites_e": {"Ta1": 0.67, "Ta2": 0.64, "Ta3": 0.62, "Mo1": 0.02, "Mo2": -0.34}, "mean_basin_volumes_Å3": {"Ta": 14.9, "W": 18.6, "Mo": 16.6}}, "ground_state": {"method": "r²SCAN", "program": "our DFT code", "energy_above_hull_meV_per_atom": 44, "magnetic_order": "none"}, "notes_on_the_results": {"notes": ["The remaining notes are on the crystal's structure and ground state.", "The crystal lies 44 meV per atom above another structure of this formula, one built by analogy with a form of V₃W₂Mo₃, in space group Immm."]}, "run_times": {"this_property": ["Our DFT code, r²SCAN single point with Bader charges (8 atoms, 640 k-points): 50 s on 4 vCPUs (AMD EPYC)."]}}